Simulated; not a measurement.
{"material": "amorphous SiO₂/largely crystalline HfO₂ with an oxide layer of 75% La and 25% Tl", "family": "dipole layers between amorphous silica and largely crystalline hafnia", "design": {"dopant": "Tl", "codopant": "La", "share": 75}, "added_cations_1e14_per_cm2": {"La": 5.44, "Tl": 1.81}, "method": "Learned potentials made this structure. NEP89 quenched the two films, and PET-MAD relaxed them, and then, with every mass set to 25 u, melted the middle of the stack at 5000 K, held it at 3200 K for 4.5 ps, cooled it to 1400 K in 9 ps and then to 100 K, and relaxed it. r²SCAN at 500 eV (PAW, Γ point, dipole correction) then relaxed it for up to 12 steps, towards 0.12 eV/Å. Atoms tagged 0 stayed where the potentials put them, and those tagged 2 moved as one body. The undoped stacks' and crystalline oxides' values were calculated beforehand in the DFT code, with the same PAW files. A threshold shift is the vacuum step of a blank, which is the same stack with a layer of HfO₂, less this stack's.", "check_against_measurements": "This method missed its check: for six elements, differences between mean shifts were 0.32 V off, where 0.25 was allowed and predicting no change gives 0.44. That supports a large change's direction, and not its size. The other quantities are unchecked. No measured shift was compared for Tl.", "limits": "There is no silicon channel, gate metal or fixed charge, and the layer was put at the interface by hand. The potentials have no explicit long-range electrostatics. PET-MAD's energies favour large dipoles more than r²SCAN's do, so it probably exaggerates differences between layers. The slab's free faces can set its gap. The melt's height is fixed by an assumed volume for each oxide, which the added thickness mostly repeats.", "note": "This is one small glass. Its step scatters from glass to glass by 0.6 to 1.2 V, depending on the layer, so only the mean of many is a prediction. A state's shares are as the DFT code divides it among the atoms, and another division would give other shares.", "zero_of_the_shifts": "The blank only adds HfO₂ to HfO₂, which should shift nothing, yet its vacuum step lies 0.26 ± 0.05 V from that of the stack with no layer, for an unknown cause. So the zero of these shifts is unsure by about that much, and those from the blank were mostly more negative than the measured ones.", "threshold_shift_of_all_cells_V": {"mean": -0.825, "standard_error": 0.069, "cells": 127, "mean_from_the_stack_with_no_layer": -0.556}, "r2SCAN": {"vacuum_step_hafnia_less_silica_eV": -0.43, "slab_gap_eV": 3.936, "highest_filled_state_shares": {"O": 0.93, "Si": 0.03, "Hf": 0.0, "La": 0.04, "Tl": 0.0}, "lowest_empty_state_shares": {"O": 0.47, "Si": 0.03, "Hf": 0.34, "La": 0.08, "Tl": 0.09}, "threshold_shift_V": -0.985, "largest_force_left_eV_per_angstrom": 0.265, "dopants": {"La": {"effective_coordination_number": 5.33, "oxygen_bond_angstrom": 2.429, "share_of_its_oxygens_on_Si": 0.24, "share_of_its_oxygens_on_Hf": 0.76}, "Tl": {"effective_coordination_number": 4.32, "oxygen_bond_angstrom": 2.554, "share_of_its_oxygens_on_Si": 1.0, "share_of_its_oxygens_on_Hf": 0.0}}, "Si_O_Si_bridges": 44, "oxygens_on_one_Si": 8, "O_O_bonds": 0}, "structure_from_the_learned_potentials": {"cell_angstrom": [10.5, 10.5, 29.0], "elements": "O O O O O Si Si O Si Si Si O Si Si O O O Si O Si Si O O Si Si Si O O O O O Si O O O O O O O O Si O O O Si O O O O O O O O Si O O O Si Si O Si Si Si O Si O Si O O O O O Hf O O O Hf O Hf O O O O O O O Hf O O O Hf Hf O O O O Hf O O O O O O Hf Hf O Hf O Hf O O Hf O O Hf Hf O O Hf O Hf O Hf O Hf O Hf O O Hf O Hf O O Hf O O O O O O O Hf Hf La O O O O O O La O O La O O La Tl Tl La La", "tags": "101011000000111100101101001100010011001110100001010111001011010010110110211222221212112212212221212111111112222111222112211211122212121221211211111111111111111111", "positions_angstrom": [[0.374, 7.598, 10.921], [6.463, 9.793, 5.05], [1.192, 8.252, 16.798], [7.145, 3.904, 5.43], [6.976, 3.852, 11.673], [9.331, 0.721, 8.798], [5.062, 9.721, 5.888], [4.737, 3.018, 5.974], [2.286, 0.317, 5.967], [1.471, 7.931, 7.236], [6.609, 5.971, 8.323], [3.157, 4.156, 7.704], [1.492, 6.432, 11.275], [6.805, 3.383, 13.265], [1.376, 8.367, 8.805], [3.38, 3.965, 13.138], [5.326, 6.929, 7.948], [5.747, 4.28, 6.165], [2.848, 7.264, 11.733], [3.699, 2.698, 7.163], [0.605, 8.971, 10.096], [4.631, 2.656, 11.043], [3.79, 0.089, 5.331], [4.056, 2.635, 12.592], [8.681, 3.822, 5.998], [6.807, 9.943, 8.317], [9.832, 9.885, 9.604], [5.366, 8.044, 11.972], [4.597, 8.189, 5.778], [6.177, 4.528, 7.716], [0.676, 4.201, 8.342], [3.81, 1.978, 9.835], [8.748, 3.639, 7.618], [8.982, 10.395, 5.11], [0.943, 5.462, 12.357], [6.956, 5.826, 9.895], [1.889, 9.407, 6.679], [8.011, 6.479, 7.602], [9.846, 2.086, 9.518], [7.699, 0.742, 8.768], [2.13, 4.286, 8.984], [4.516, 2.015, 8.382], [2.857, 1.487, 12.54], [9.978, 0.842, 7.327], [9.97, 1.032, 5.711], [5.452, 10.163, 7.427], [8.366, 7.775, 5.288], [2.438, 2.904, 9.81], [2.732, 6.909, 6.984], [1.32, 10.028, 11.157], [0.962, 0.732, 5.103], [3.844, 7.529, 14.207], [3.505, 0.44, 10.238], [3.886, 8.064, 12.692], [9.45, 2.54, 5.351], [2.49, 1.681, 6.841], [7.917, 8.57, 12.078], [7.912, 9.303, 5.629], [6.556, 9.095, 11.37], [6.505, 9.101, 9.691], [9.066, 6.73, 6.342], [7.926, 5.017, 10.993], [4.341, 6.862, 6.639], [4.889, 5.607, 5.734], [2.757, 0.114, 11.65], [9.337, 5.275, 5.66], [9.748, 3.596, 8.882], [6.461, 0.101, 11.939], [0.046, 7.358, 6.672], [2.132, 5.613, 9.917], [9.166, 4.457, 10.103], [7.828, 9.237, 7.262], [9.585, 9.4, 22.41], [0.93, 2.992, 15.832], [5.138, 9.02, 16.406], [0.198, 0.65, 22.131], [6.916, 7.649, 23.501], [5.765, 2.4, 23.941], [4.325, 2.398, 22.421], [2.957, 9.391, 23.883], [9.551, 5.778, 15.508], [0.513, 5.9, 23.946], [3.487, 2.062, 15.93], [5.765, 5.903, 23.941], [5.434, 2.426, 13.455], [3.988, 5.932, 20.186], [6.917, 4.15, 23.506], [2.956, 5.894, 23.894], [4.366, 9.377, 20.212], [0.198, 4.148, 22.134], [9.582, 2.4, 22.413], [2.859, 7.654, 19.884], [2.92, 0.648, 21.936], [5.445, 4.148, 22.125], [2.956, 2.39, 23.9], [8.31, 9.007, 14.878], [9.584, 5.9, 22.409], [3.881, 2.38, 20.312], [0.513, 2.397, 23.95], [9.276, 5.891, 20.296], [6.727, 0.818, 15.806], [10.024, 0.021, 17.731], [6.662, 4.632, 14.28], [4.762, 0.534, 16.149], [0.335, 6.253, 16.912], [1.3, 6.845, 19.09], [3.245, 7.945, 16.125], [5.446, 7.646, 22.115], [4.328, 5.896, 22.42], [2.923, 7.636, 21.935], [8.204, 2.404, 23.878], [8.291, 7.483, 19.724], [7.051, 4.906, 18.729], [10.358, 4.619, 18.028], [1.665, 7.645, 23.52], [1.663, 4.145, 23.526], [8.173, 4.15, 21.922], [2.212, 6.073, 16.133], [8.373, 10.286, 16.314], [8.173, 0.654, 21.921], [6.914, 0.65, 23.504], [3.912, 4.268, 17.993], [0.329, 8.893, 18.501], [8.204, 9.4, 23.871], [8.829, 4.126, 19.226], [9.373, 7.497, 18.005], [3.239, 0.645, 19.689], [2.92, 4.138, 21.942], [0.514, 9.398, 23.948], [4.33, 9.396, 22.412], [1.857, 9.512, 19.647], [1.665, 0.646, 23.522], [1.993, 1.575, 18.379], [0.201, 7.65, 22.126], [5.258, 5.699, 18.386], [5.765, 9.4, 23.934], [8.205, 5.904, 23.873], [3.865, 7.707, 18.142], [8.175, 7.648, 21.919], [7.376, 9.685, 18.16], [6.347, 7.422, 19.26], [5.443, 0.65, 22.119], [1.63, 1.315, 16.435], [5.49, 9.045, 18.404], [9.117, 3.266, 15.768], [3.44, 9.61, 12.682], [8.382, 2.573, 17.913], [5.085, 6.166, 16.48], [9.427, 9.156, 20.171], [9.655, 0.926, 15.301], [2.854, 10.069, 15.902], [7.865, 6.803, 14.057], [8.466, 5.878, 12.188], [8.094, 2.491, 13.634], [3.797, 4.489, 15.468], [4.689, 0.486, 18.167], [9.605, 2.596, 20.313], [8.449, 0.836, 19.483], [4.629, 5.39, 11.088], [0.538, 3.29, 12.634], [2.355, 4.028, 19.526], [8.436, 0.179, 13.073]]}, "structure_after_r2SCAN": {"cell_angstrom": [10.5, 10.5, 29.0], "elements": "O O O O O Si Si O Si Si Si O Si Si O O O Si O Si Si O O Si Si Si O O O O O Si O O O O O O O O Si O O O Si O O O O O O O O Si O O O Si Si O Si Si Si O Si O Si O O O O O Hf O O O Hf O Hf O O O O O O O Hf O O O Hf Hf O O O O Hf O O O O O O Hf Hf O Hf O Hf O O Hf O O Hf Hf O O Hf O Hf O Hf O Hf O Hf O O Hf O Hf O O Hf O O O O O O O Hf Hf La O O O O O O La O O La O O La Tl Tl La La", "tags": "101011000000111100101101001100010011001110100001010111001011010010110110211222221212112212212221212111111112222111222112211211122212121221211211111111111111111111", "positions_angstrom": [[0.41, 7.572, 10.923], [6.463, 9.793, 5.05], [1.481, 8.369, 16.242], [7.145, 3.904, 5.43], [6.898, 3.828, 11.552], [9.336, 0.739, 8.798], [5.062, 9.721, 5.888], [4.737, 3.018, 5.974], [2.286, 0.317, 5.967], [1.471, 7.931, 7.236], [6.609, 5.971, 8.323], [3.157, 4.156, 7.704], [1.596, 6.476, 11.26], [6.925, 3.161, 13.072], [1.363, 8.383, 8.801], [3.685, 3.927, 12.99], [5.326, 6.929, 7.948], [5.747, 4.28, 6.165], [2.998, 7.338, 11.473], [3.699, 2.698, 7.163], [0.608, 8.952, 10.111], [4.715, 2.446, 11.005], [3.79, 0.089, 5.331], [4.173, 2.487, 12.553], [8.681, 3.822, 5.998], [6.807, 9.943, 8.317], [9.866, 9.934, 9.645], [5.569, 7.932, 11.81], [4.597, 8.189, 5.778], [6.177, 4.528, 7.716], [0.676, 4.201, 8.342], [3.789, 1.925, 9.81], [8.748, 3.639, 7.618], [8.982, 10.395, 5.11], [1.229, 5.583, 12.476], [6.977, 5.844, 9.888], [1.889, 9.407, 6.679], [8.011, 6.479, 7.602], [9.846, 2.103, 9.516], [7.707, 0.742, 8.771], [2.13, 4.285, 8.976], [4.516, 2.015, 8.382], [2.909, 1.415, 12.553], [9.978, 0.842, 7.327], [9.97, 1.032, 5.711], [5.452, 10.163, 7.427], [8.366, 7.775, 5.288], [2.475, 2.928, 9.832], [2.732, 6.909, 6.984], [1.303, 9.966, 11.252], [0.962, 0.732, 5.103], [4.088, 7.414, 13.948], [3.368, 0.405, 10.154], [4.089, 8.018, 12.46], [9.45, 2.54, 5.351], [2.49, 1.681, 6.841], [8.189, 8.492, 11.705], [7.912, 9.303, 5.629], [6.734, 9.009, 11.266], [6.492, 9.06, 9.614], [9.066, 6.73, 6.342], [7.914, 5.014, 10.994], [4.341, 6.862, 6.639], [4.889, 5.607, 5.734], [2.775, 0.059, 11.632], [9.337, 5.275, 5.66], [9.743, 3.618, 8.887], [6.64, -0.023, 11.915], [0.046, 7.358, 6.672], [2.078, 5.611, 9.886], [9.174, 4.49, 10.1], [7.828, 9.237, 7.262], [10.203, 9.55, 21.902], [1.079, 2.96, 15.398], [5.47, 9.275, 15.769], [0.815, 0.8, 21.623], [7.534, 7.8, 22.994], [6.383, 2.55, 23.433], [4.943, 2.548, 21.913], [3.575, 9.542, 23.375], [9.833, 5.663, 15.375], [1.13, 6.051, 23.439], [3.861, 2.32, 15.592], [6.383, 6.054, 23.433], [5.56, 2.143, 13.39], [4.589, 6.141, 19.689], [7.535, 4.301, 22.999], [3.573, 6.045, 23.387], [4.912, 9.547, 19.661], [0.816, 4.298, 21.626], [10.2, 2.55, 21.905], [3.45, 7.863, 19.366], [3.538, 0.799, 21.428], [6.063, 4.298, 21.617], [3.574, 2.541, 23.392], [8.595, 8.961, 14.523], [10.201, 6.05, 21.902], [4.576, 2.531, 19.816], [1.131, 2.548, 23.442], [10.042, 6.104, 19.862], [7.21, 1.023, 15.578], [10.554, 0.221, 17.213], [6.821, 4.295, 14.221], [5.207, 0.803, 15.516], [0.802, 6.298, 16.578], [1.847, 7.13, 18.584], [3.467, 8.237, 15.722], [6.064, 7.796, 21.607], [4.946, 6.046, 21.912], [3.54, 7.786, 21.427], [8.822, 2.554, 23.371], [8.752, 7.488, 19.252], [7.886, 5.485, 18.621], [11.195, 4.716, 17.838], [2.283, 7.796, 23.012], [2.281, 4.295, 23.018], [8.791, 4.3, 21.414], [2.716, 6.184, 15.903], [8.824, 10.304, 15.865], [8.79, 0.804, 21.414], [7.532, 0.801, 22.996], [4.693, 4.517, 17.51], [0.791, 9.043, 18.073], [8.822, 9.551, 23.363], [9.574, 4.3, 18.934], [9.845, 7.606, 17.555], [3.806, 0.846, 19.194], [3.538, 4.288, 21.434], [1.132, 9.548, 23.44], [4.948, 9.547, 21.905], [2.419, 9.71, 19.044], [2.283, 0.796, 23.014], [2.499, 1.901, 18.064], [0.819, 7.801, 21.618], [6.031, 5.942, 17.996], [6.383, 9.55, 23.426], [8.823, 6.054, 23.366], [4.389, 7.824, 17.544], [8.793, 7.798, 21.411], [7.848, 9.859, 17.69], [6.793, 7.742, 18.798], [6.061, 0.8, 21.611], [2.065, 1.504, 16.149], [5.947, 9.271, 17.764], [9.272, 3.197, 15.341], [3.64, 9.566, 12.532], [8.777, 2.951, 17.628], [6.284, 6.304, 16.094], [9.94, 9.295, 19.655], [9.903, 0.887, 14.664], [3.153, 10.317, 15.522], [8.004, 6.714, 14.256], [8.426, 5.78, 12.253], [8.274, 2.334, 13.179], [4.449, 4.731, 15.175], [5.119, 0.666, 17.586], [10.248, 2.655, 19.838], [8.904, 1.009, 19.007], [4.62, 5.222, 10.89], [0.788, 3.375, 12.556], [3.028, 4.226, 19.024], [8.898, 0.054, 12.598]]}, "run_times": ["melt and quench of 2 cells with the learned potential PET-MAD, 64 runs (162 atoms): 4,202 to 8,250 s each on 4 vCPUs (AMD EPYC).", "r²SCAN relaxation, 127 runs (162 atoms): 141 to 1,299 s each on 16 vCPUs (AMD EPYC, Intel Xeon).", "HSE06 single point, 4 runs (162 atoms): 503 to 770 s each on 16 vCPUs (AMD EPYC, Intel Xeon)."]}